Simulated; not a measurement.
{"formula": "YScNi4", "space_group": "F-43m", "property": "electric field gradients and quadrupole couplings", "method": {"name": "r²SCAN", "program": "our DFT code", "known_error": "In our tests on 74 crystals, 83 quadrupole couplings of various elements lay typically 10% from the measured ones, and within 25% four times in five, though small ones can be far off."}, "notes": ["The gradients are for atoms at rest. Vzz is the tensor's principal value of largest size. A coupling is the size of eQVzz/h, for the isotope's tabulated quadrupole moment Q (Stone, IAEA, INDC(NDS)-0833, 2021).", "The gradient at Ni is less sure than the known error says. In our repeats of gradients over 0.3 × 10²¹ V/m² that passed our other checks, our DFT code's and VASP's sizes differed by over a quarter at 17 of 48 sites of Ni and 12 of 44 of Ir, against 4% of all others."], "values": {"sites": {"Y": {"Vzz_1e21_V_per_m2": 0.0}, "Sc": {"Vzz_1e21_V_per_m2": 0.0}, "Ni": {"Vzz_1e21_V_per_m2": -3.78, "asymmetry": 0.0, "Vzz_axis": "along ⟨111⟩", "isotope": "61Ni", "quadrupole_coupling_size_MHz": 14.8, "highest_NQR_line_MHz": 7.41}}}, "structure": {"cell": {"a": 6.989}, "sites": [["Y", "4a", 0, 0, 0], ["Sc", "4c", 0.25, 0.25, 0.25], ["Ni", "16e", 0.6242, 0.6242, 0.6242]], "relaxed_in": "r²SCAN", "starting_structure": "a calculated one from the Alexandria database"}, "ground_state": {"method": "r²SCAN", "program": "our DFT code", "energy_above_hull_meV_per_atom": 13, "magnetic_order": "none"}, "notes_on_the_results": {"notes": ["Among the atoms of Ni, Vzz lies along 4 different directions.", "By Löwdin's projections, Ni's d orbitals hold 8.86 electrons, and dxy + dx²−y² − (dxz + dyz)/2 − dz² is +0.05, with z along the axis of Vzz. These counts move charge from anions to cations, so they compare only between sites with like neighbours, and to about 0.03 electron. A positive imbalance makes Vzz more positive, but uneven p orbitals, which aren't counted, often outweigh it."]}, "run_times": {"this_property": ["Our DFT code, r²SCAN single point with electric field gradients, 2 runs (6 atoms): 17 s (13×13×13 k-mesh) and 30 s (17×17×17 k-mesh) on 4 vCPUs (AMD EPYC).", "Our DFT code, r²SCAN single point (6 atoms, 1,024 k-points): 10 s on 4 vCPUs (AMD EPYC).", "Together these used 3.8 vCPU-minutes."]}}